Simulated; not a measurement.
{"formula": "InSe2", "space_group": "C2/m", "property": "phonon spectrum", "method": {"name": "harmonic phonons by finite displacements in r²SCAN+rVV10", "program": "Our DFT code for the forces and phonopy 4.13 for the interpolation, with our own scripts for the force constants and sums", "known_error": "In our tests of r²SCAN, 11 of 136 crystals with a measured structure had an imaginary mode, and in 7 crystals whose lowest mode was at 20i to 73i cm⁻¹, VASP's lay within 9 cm⁻¹ of it."}, "notes": ["The force constants are from frozen waves at 6 distinct wavevectors, on a superlattice that is at least 7 Å across.", "The LO–TO splitting is from Born charges and ε∞ found by perturbation theory in our DFT code with r²SCAN.", "The zone's boundary is listed only where a wave doubles the cell.", "The dispersion's lines are in the reciprocal axes of the conventional cell, and run from Γ up to the wave that doubles the primitive cell. A point with * is interpolated, which is least sure for the lowest branches, and can make a real mode imaginary. At ζ = 0 the longitudinal modes have their shift for that direction. On a superlattice under 10 Å across, a low mode with * can be off by half or more, as one was in our test of HfVGe. A mode with * that lies below the lowest calculated one may be the interpolation's own error.", "A negative frequency is an imaginary one.", "Wavevectors q are in the reciprocal axes of the conventional cell."], "caution": "Some of these results are doubtful; see the notes after them.", "values": {"has_imaginary_modes": true, "most_imaginary_frequency_cm-1": -26, "most_imaginary_at": "q = (1, 0, 0)", "highest_frequency_cm-1": 264, "optical_frequencies_at_gamma_cm-1": [29, 33, 52, 74, 77, 85, 149, 151, 154, 165, 173, 180, 186, 197, 264], "frequencies_at_zone_boundary_cm-1": {"q = (1, 0, 0)": [-26, 38, 38, 48, 81, 87, 90, 105, 114, 150, 155, 158, 160, 186, 190, 196, 199, 264], "q = (1, 0, 1/2)": [-16, 33, 40, 48, 80, 80, 91, 109, 114, 150, 155, 159, 160, 185, 188, 196, 200, 264], "q = (0, 0, 1/2)": [15, 19, 22, 26, 27, 64, 66, 77, 78, 148, 155, 158, 161, 176, 177, 196, 198, 263], "q = (1/2, 1/2, 0)": [47, 52, 55, 58, 78, 98, 105, 112, 128, 140, 154, 176, 179, 182, 183, 192, 197, 261], "q = (1/2, 1/2, 1/2)": [49, 51, 54, 59, 80, 99, 102, 111, 128, 140, 154, 178, 178, 182, 183, 191, 196, 261]}, "dispersion_cm-1": {"(ζ, 0, 0)": {"ζ = 0": [0, 0, 0, 29, 33, 52, 74, 84, 85, 149, 152, 154, 165, 180, 186, 197, 212, 264], "ζ = 1/4*": [-24, -9, 27, 32, 50, 63, 72, 90, 93, 151, 152, 155, 164, 182, 184, 194, 212, 264], "ζ = 1/2*": [-35, 16, 31, 43, 75, 75, 80, 98, 105, 151, 155, 156, 161, 178, 183, 198, 209, 264], "ζ = 7/12*": [-35, 22, 33, 44, 78, 82, 83, 101, 108, 150, 156, 156, 161, 177, 183, 200, 207, 264], "ζ = 3/4*": [-32, 31, 36, 45, 84, 84, 89, 104, 112, 150, 156, 157, 160, 179, 186, 200, 203, 264], "ζ = 1": [-26, 38, 38, 48, 81, 87, 90, 105, 114, 150, 155, 158, 160, 186, 190, 196, 199, 264]}, "(0, ζ, 0)": {"ζ = 0": [0, 0, 0, 29, 33, 52, 74, 77, 85, 149, 151, 165, 173, 180, 186, 197, 199, 264], "ζ = 1/6*": [-28, 12, 22, 52, 62, 67, 75, 96, 109, 146, 149, 172, 175, 179, 181, 186, 201, 263], "ζ = 1/4*": [-23, 26, 35, 61, 76, 78, 79, 114, 120, 143, 149, 174, 175, 175, 181, 184, 203, 262], "ζ = 1/2*": [45, 49, 64, 70, 82, 98, 106, 111, 125, 141, 156, 173, 174, 183, 184, 190, 196, 261], "ζ = 3/4*": [25, 28, 58, 76, 93, 93, 104, 117, 127, 135, 148, 170, 180, 183, 185, 187, 188, 263], "ζ = 1": [-26, 38, 38, 48, 81, 87, 90, 105, 114, 150, 155, 158, 160, 186, 190, 196, 199, 264]}, "(0, 0, ζ)": {"ζ = 0": [0, 0, 0, 29, 33, 52, 74, 77, 85, 149, 153, 154, 165, 173, 180, 197, 197, 264], "ζ = 1/8*": [5, 5, 10, 29, 32, 54, 73, 78, 84, 149, 153, 154, 164, 173, 179, 197, 197, 264], "ζ = 1/4*": [10, 11, 18, 27, 30, 58, 70, 78, 82, 149, 154, 156, 163, 174, 179, 196, 197, 263], "ζ = 3/8*": [13, 15, 24, 25, 27, 62, 68, 78, 79, 148, 155, 157, 162, 175, 178, 196, 198, 263], "ζ = 1/2": [15, 19, 22, 26, 27, 64, 66, 77, 78, 148, 155, 158, 161, 176, 177, 196, 198, 263]}}, "density_of_states": {"bin_width_cm-1": 20, "percent_of_modes": [2, 7, 9, 8, 10, 8, 6, 10, 14, 17, 2, 0, 0, 6], "percent_imaginary": 1.7}, "mean_frequency_cm-1": null, "zero_point_energy_meV_per_atom": null, "vibrational_entropy_J_per_K_mol_atoms": null, "isochoric_heat_capacity_J_per_K_mol_atoms": null}, "structure": {"cell": {"a": 7.285, "b": 3.909, "c": 11.072, "beta": 96.51}, "sites": [["In", "4i", 0.0213, 0, 0.2512], ["Se", "4i", 0.3174, 0, 0.866], ["Se", "4i", 0.4055, 0, 0.4062]], "relaxed_in": "r²SCAN+rVV10", "starting_structure": "a calculated one from the Alexandria database"}, "ground_state": {"method": "r²SCAN+rVV10", "program": "our DFT code", "energy_above_hull_meV_per_atom": 49, "magnetic_order": "none"}, "notes_on_the_results": {"notes": ["There are imaginary modes at 2 of the 6 wavevectors that were calculated. The lowest calculated mode is 26i cm⁻¹ at the zone-boundary point q = (1, 0, 0). It has 57% of its kinetic energy on Se and 43% on In, and moves the atoms mostly along b. So the crystal would distort at 0 K, unless zero-point motion prevents it. Heat can make such a structure stable, which harmonic phonons can't show.", "The optical frequencies at Γ are without the shift of the longitudinal modes, which takes none above the highest.", "The sums over the modes don't count as values, since they need every mode to be real. With every imaginary mode, which is 1.7% of all, taken as a real one of the same size, the sums over the zone give a mean frequency of 128 cm⁻¹, a zero-point energy of 23.7 meV per atom, and at 298 K an entropy of 42.3 and a heat capacity of 24.0 J/(K·mol of atoms). The lowest gap in the spectrum runs from 215 to 261 cm⁻¹.", "The remaining notes are on the crystal's structure and ground state.", "In r²SCAN+rVV10, a gap as narrow as this crystal's is often half the real one, or less."]}, "run_times": {"this_property": ["Our DFT code, r²SCAN+rVV10 single point, 49 runs: from 12 s (6 atoms, 336 k-points) to 35 s (12 atoms, 168 k-points) on 16 vCPUs (AMD EPYC), summing to 20 min.", "Our DFT code, r²SCAN DFPT permittivity and Born charges with their ground state (6 atoms, 288 k-points, further k-points of its own for the field's response): 70 s on 16 vCPUs (AMD EPYC).", "phonopy, phonon spectrum and thermal properties from given force constants (6 atoms): 4 s on 4 vCPUs (AMD EPYC).", "phonopy, phonon density of states from given force constants (6 atoms): 3 s on 4 vCPUs (AMD EPYC).", "phonopy, phonon dispersion from given force constants (6 atoms): 3 s on 4 vCPUs (AMD EPYC).", "Together these used 5.8 vCPU-hours."]}}